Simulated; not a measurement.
{"formula": "Ba2SmCu3O6", "space_group": "P4/mmm", "property": "orbital make-up of the electronic states", "method": {"name": "r²SCAN+U (U = 3 eV on Cu), with Löwdin's projections of the states", "program": "our DFT code", "known_error": "In our tests on eleven compounds of Cr to Ni, VASP's U, which acts on other orbitals than our DFT code's, gave the d states 1 to 9 points more of the valence edge, in one made the lowest empty state another band's, and moved the d states' centre up by up to 0.4 eV and the anion's p down by up to 0.6 in the five where those were compared, while another choice of orbitals often changes a share by 10 to 60% of itself."}, "notes": ["Our DFT code projects the states on free atoms' orbitals, made orthogonal by Löwdin's method, and our own script averages over energy, so counts and shares are approximate.", "A shell's centre is the mean energy of the middle 80% of its filled states, over all its element's atoms, and its marks are the means around their 10% and 90% points. Its count includes its share of the bonds, so a formally empty shell has one too.", "What a shell has below the lowest energy that is counted, as in the 2s bands of N, O and F, is left out, so its count can be short.", "Energies are from the valence-band top, and states are counted down to −12 eV, or −17 for Ba 5p. A shell may have gaps between its marks, so its centre is a mean and needn't be a level. Weight in a distant band can pull a mark far out, and the centre too.", "The U lowers the filled states of the shell that it acts on and raises the empty ones, so these figures depend on its size.", "The shares of the highest filled and the lowest empty state are means over any states that are degenerate with them. Those within 0.3 eV can differ, since a flatter band nearby can outweigh that state.", "The rest of the states lies in shells that aren't named, such as most elements' outer s, or in no orbital, as between the atoms. Most metals' empty p shells aren't projected on, so their neighbours' counts and shares take in part of that weight.", "The empty d shell of Ba is projected on for the shares, and not for the counts.", "The d shells of Ba and Sm are wide enough to take in part of the neighbours' states, so their weight in the filled states can be too high.", "These states are calculated without spin–orbit coupling, which would split Ba 5p.", "The remaining notes are on the crystal's structure and ground state.", "Sm is calculated as trivalent, with its 4f electrons held in the core, so their moment and levels are left out. Its PAW file is pslibrary's, regenerated with an added f projector that was set by agreement with VASP.", "Sm's empty 4f level may really lie below the conduction band, and narrow the gap.", "In our tests on ten oxides and oxychlorides of divalent Cu, the gap in r²SCAN with a U missed measured ones by 0.4 eV on average, and was from 1.0 too narrow to 0.4 too wide.", "r²SCAN+U can choose the wrong magnetic order, or give one to a crystal that really has none."], "caution": "The crystal's structure or ground state is in some doubt; see the notes after the results.", "structure": {"cell": {"a": 3.88, "c": 11.887}, "sites": [["Ba", "2g", 0, 0, 0.3071], ["Sm", "1a", 0, 0, 0], ["Cu", "1d", 0.5, 0.5, 0.5], ["Cu", "2h", 0.5, 0.5, 0.1431], ["O", "2h", 0.5, 0.5, 0.3477], ["O", "4i", 0, 0.5, 0.1252]], "relaxed_in": "r²SCAN+U (U = 3 eV on Cu)", "starting_structure": "a calculated one from the Materials Project"}, "values": {"filled_shells": {"Ba 5p": {"electrons_per_atom": 5.9, "centre_eV": -11.42, "lower_mark_eV": -11.7, "upper_mark_eV": -10.5}, "Sm 5d": {"electrons_per_atom": 1.3, "centre_eV": -3.55, "lower_mark_eV": -5.9, "upper_mark_eV": -1.8}, "Cu 3d": {"electrons_per_atom": 9.4, "centre_eV": -3.49, "lower_mark_eV": -5.5, "upper_mark_eV": -1.3}, "O 2p": {"electrons_per_atom": 5.2, "centre_eV": -2.62, "lower_mark_eV": -5.4, "upper_mark_eV": -0.8}}, "shares_within_0.3_eV_of_the_valence_band_top_percent": {"O 2p": 63, "Cu 3d": 30, "Ba 5d": 3, "the rest": 4}, "shares_within_0.3_eV_of_the_conduction_band_bottom_percent": {"Cu 3d": 67, "O 2p": 19, "Sm 5d": 1, "the rest": 14}, "shares_of_the_highest_filled_state_percent": {"O 2p": 67, "Cu 3d": 28, "Ba 5d": 1, "the rest": 4}, "shares_of_the_lowest_empty_state_percent": {"Cu 3d": 70, "O 2p": 14, "Sm 5d": 1, "the rest": 16}}, "ground_state": {"method": "r²SCAN+U", "program": "our DFT code", "energy_above_hull_meV_per_atom": 0, "magnetic_order_without_4f_moments": "antiferromagnetic"}, "notes_on_the_results": {"notes": ["The highest energy at which Ba 5p holds most of the states is −10.98 eV, and the next band begins 3.85 eV above that.", "The remaining notes are on the crystal's structure and ground state.", "The electrons with a U may settle in several states, and this is the lowest that a search found in this cell."]}, "run_times": {"this_property": ["Our DFT code, r²SCAN+U single point with density of states, 2 runs (24 atoms, 108 k-points, 500-point k-mesh for the density of states, spin-polarised): 63 to 73 s each on 16 vCPUs (AMD EPYC).", "Of these, the runs added for the analysis of the shells (methods run: r²SCAN+U) used 17 vCPU-minutes.", "Of these, the runs added for the analysis of the band edges (methods run: r²SCAN+U) used 19 vCPU-minutes.", "A calculation may also rest on runs that weren't added for it."]}}